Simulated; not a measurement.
{"formula": "SrIrPdIn2", "space_group": "P4/nmm", "property": "relaxed structure and formation energy", "method": {"name": "r²SCAN", "program": "our DFT code", "known_error": "On alloys and other crystals with few anions or none in our tests, it missed measured formation enthalpies by 0.05 eV per atom and volumes by 1.5% on average. Its competing phases and elements may have used any of our builds. Put on one zero, their energies agreed within 0.13 meV per atom in nine of ten, but about one magnetic run in fifty ended in another state."}, "notes": ["A learned potential took the relaxation's first steps, and DFT finished it. No distortion of lower symmetry was looked for, except any that an order of spins or orbitals brings, so the crystal may be unstable against one.", "The values with spin–orbit coupling rest on a further run, with no atom moved. All the others leave it out. In our tests on six compounds, our DFT code and VASP differed by 0.01 eV per atom on average in the coupling's effect on the formation energy.", "The hull is built from a list of measured and predicted phases of these elements, in the same method. Most of those were relaxed by a learned potential and then loosely by DFT, which in a few left the potential's cell as it was.", "In our tests the cohesive energies of 22 transition metals missed by 0.4 eV per atom on average, and a compound carries its elements' errors in proportion.", "The states at the Fermi level are averaged over about 0.1 eV.", "A label such as In1 counts that element's sites, in the structure's order.", "Our list of phases has no other structure of this formula, so none was compared."], "caution": "Some of these results are doubtful; see the notes after them.", "values": {"formation_energy_eV_per_atom": -0.53, "energy_above_hull_meV_per_atom": 39, "cohesive_energy_eV_per_atom": 4.09, "band_gap_eV": 0.0, "states_at_fermi_level_per_eV_per_atom": 0.49, "unenhanced_sommerfeld_coefficient_mJ_per_K2_per_mol_of_atoms": 1.16, "density_g_per_cm3": 8.92, "volume_Å3_per_atom": 22.93, "magnetic_order": "none", "formation_energy_with_spin_orbit_eV_per_atom": -0.519, "band_gap_with_spin_orbit_eV": 0.0, "states_at_fermi_level_with_spin_orbit_per_eV_per_atom": 0.51, "dimensions_of_bonding": 3, "is_polar": false, "nearest_neighbours_Å": {"Ir–In": 2.63, "Pd–In": 2.67, "Sr–Ir": 3.48}, "neighbours": {"Sr": "4 Ir at 3.48 Å, 8 In (4 at 3.51 and 4 at 3.57 Å) and 4 Pd at 3.56 Å", "Ir": "5 In (1 at 2.63 and 4 at 2.72 Å) and 4 Sr at 3.48 Å", "Pd": "4 In at 2.67 Å, 4 Pd at 3.24 Å and 4 Sr at 3.56 Å [distorted cuboctahedron]", "In1": "4 Ir at 2.72 Å, 4 In at 3.24 Å and 4 Sr at 3.57 Å [distorted cuboctahedron]", "In2": "1 Ir at 2.63 Å, 4 Pd at 2.67 Å and 4 Sr at 3.51 Å"}, "lowest_mixture_of_other_formulas": [{"formula": "SrPd3In2", "space_group": "P6mm", "share_of_atoms": 0.4, "formation_energy_eV_per_atom": -0.719, "structure_is_from": "our own calculations"}, {"formula": "SrIr2In2", "space_group": "I4/mmm", "share_of_atoms": 0.333, "formation_energy_eV_per_atom": -0.427, "structure_is_from": "OQMD"}, {"formula": "SrIrIn2", "space_group": "Cmcm", "share_of_atoms": 0.267, "formation_energy_eV_per_atom": -0.525, "structure_is_from": "the Materials Project"}], "energy_above_that_mixture_meV_per_atom": 39}, "structure": {"origin_choice": 2, "cell": {"a": 4.579, "c": 10.936}, "sites": [["Sr", "2c", 0.25, 0.25, 0.249], ["Ir", "2c", 0.25, 0.25, 0.6336], ["Pd", "2a", 0.75, 0.25, 0], ["In", "2b", 0.75, 0.25, 0.5], ["In", "2c", 0.25, 0.25, 0.8739]], "relaxed_in": "r²SCAN", "before_relaxation": {"source": "a calculated one from the Open Quantum Materials Database", "space_group": "P4/nmm", "origin_choice": 2, "cell": {"a": 4.649, "c": 10.861}, "sites": [["Sr", "2c", 0.25, 0.25, 0.2473], ["Ir", "2c", 0.25, 0.25, 0.632], ["Pd", "2a", 0.75, 0.25, 0], ["In", "2b", 0.75, 0.25, 0.5], ["In", "2c", 0.25, 0.25, 0.8742]]}}, "notes_on_the_results": {"notes": ["In a separate calculation of its elastic constants at 0 K, a strain lowered the structure's energy, so it came out mechanically unstable. These values are for it undistorted.", "The formation energy is relative to fcc Sr (ferromagnetic in r²SCAN, unlike the real metal; the moments lower that metal by about 8 meV per Sr atom), fcc Ir, fcc Pd (ferromagnetic in r²SCAN, unlike the real metal; the moments lower that metal by about 10 meV per Pd atom) and tetragonal In.", "No lower state came from starting with parallel or opposed spins."]}, "run_times": {"relaxation_and_ground_state": ["The learned potential PET-MAD, first guess at the structure, which DFT may not use (10 atoms): 12 s on 4 vCPUs (AMD EPYC).", "Our DFT code, r²SCAN single point, 7 runs (10 atoms): from 10 s (144 k-points, light settings) to 26 s (144 k-points, spin-polarised, light settings) on 4 vCPUs (AMD EPYC), summing to 2.3 min.", "Our DFT code, r²SCAN single point, 4 runs (20 atoms, 72 k-points, spin-polarised, light settings): 14 to 21 s each on 16 vCPUs (AMD EPYC), summing to 71 s.", "Our DFT code, r²SCAN relaxation (10 atoms, 192 k-points, 5 steps): 10 s on 16 vCPUs (AMD EPYC).", "Our DFT code, r²SCAN single point with band energies (10 atoms, 196 k-points, bands at 111 k-points): 12 s on 16 vCPUs (AMD EPYC).", "Our DFT code, r²SCAN single point with density of states (10 atoms, 147 k-points, 1,176-point k-mesh for the density of states): 9 s on 16 vCPUs (AMD EPYC).", "Our DFT code, r²SCAN+SOC single point with density of states (10 atoms, 147 k-points, 1,176-point k-mesh for the density of states): 33 s on 16 vCPUs (AMD EPYC).", "Together these used 46 vCPU-minutes."]}}